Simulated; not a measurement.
{"formula": "Sr2RhAu3Sn4", "space_group": "P-4m2", "property": "plasma frequency and Fermi velocity", "method": {"name": "r²SCAN", "program": "The DFT code and BoltzTraP2 26.3.1", "known_error": "In our tests on 28 metals, its plasma frequencies missed the measured ones by 13% in the median and were mostly too high, most of all in the magnets Fe and FeSn, at 1.7 and 2.6 times the measured."}, "notes": ["BoltzTraP2 interpolated the bands from 544 irreducible k-points. The sums over the Fermi surface are at 300 K, without spin–orbit coupling. The plasma frequency is Drude's, unscreened. All electrons are taken to have one mean free path λ, which isn't calculated. Correlations that make electrons heavier are left out."], "structure": {"cell": {"a": 4.663, "c": 11.24}, "sites": [["Sr", "2g", 0, 0.5, 0.2407], ["Rh", "1a", 0, 0, 0], ["Au", "1b", 0.5, 0.5, 0], ["Au", "2g", 0, 0.5, 0.6418], ["Sn", "1c", 0.5, 0.5, 0.5], ["Sn", "1d", 0, 0, 0.5], ["Sn", "2g", 0, 0.5, 0.8816]], "relaxed_in": "r²SCAN", "starting_structure": "a calculated one from the Alexandria database"}, "values": {"plasma_frequency_eV": 4.77, "rms_fermi_velocity_1e5_m_per_s": 6.65, "resistivity_times_mean_free_path_1e-16_ohm_m2": 15.3, "lowest_plasma_frequency_eV": 3.03, "highest_plasma_frequency_eV": 5.43, "resistivity_times_mean_free_path_along_best_axis_1e-16_ohm_m2": 11.6, "resistivity_times_mean_free_path_along_worst_axis_1e-16_ohm_m2": 43.4}, "ground_state": {"method": "r²SCAN", "program": "dft", "energy_above_hull_meV_per_atom": 52, "magnetic_order": "none"}, "notes_on_the_results": {"notes": ["The plasma frequency is 5.43 eV in the ab plane and 3.03 along c, with a root mean square of 4.77. On their own k-mesh, these sums have 0.48 states per eV and atom at the Fermi level.", "The resistivity times λ is 11.6 × 10⁻¹⁶ Ω m² in the ab plane and 43.4 along c, with a harmonic mean of 15.3."]}, "run_times": {"this_property": ["r²SCAN single point with band energies (10 atoms, 196 k-points, bands at 40 k-points): 28 s on 4 vCPUs (AMD EPYC).", "r²SCAN single point with band energies, 6 runs (10 atoms, 196 k-points): from 18 s (bands at 92 k-points) to 49 s (bands at 320 k-points) on 16 vCPUs (AMD EPYC), summing to 3.5 min.", "BoltzTraP2, band interpolation and Boltzmann transport, 4 runs (10 atoms, 6 bands): from 7 s (40 irreducible k-points) to 13 s (544 irreducible k-points) on 4 vCPUs (AMD EPYC), summing to 38 s.", "Together these used 60 vCPU-minutes."]}}